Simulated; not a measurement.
{"formula": "Sr3Al2Bi4", "space_group": "C2/c", "property": "refractive index and optical absorption", "method": {"name": "r²SCAN with spin–orbit coupling, by independent particles, with the shift that would give HSE06's gap without the coupling, and without excitons, local fields or phonons", "program": "dft", "known_error": "In our tests it missed 15 measured gaps of compounds of Tl, Pb or Bi by 0.4 eV on average, mostly too low, and eight refractive indices were 4% too high."}, "notes": ["Each transition is smeared by 0.1 eV, which limits how well an onset is placed.", "The remaining notes are on the crystal's structure and ground state.", "The ground state's two gaps alone don't show whether spin–orbit coupling has inverted the bands.", "Without spin–orbit coupling, the gap in r²SCAN+rVV10 of a compound of Pb, Bi or Po can be far wider than the real one, as it is in PbTe and Bi₂Te₃.", "With spin–orbit coupling a gap in r²SCAN+rVV10 is usually too narrow, unless the bands are inverted, so it needn't be nearer the real one than the gap without."], "values": {"refractive_index_at_long_wavelengths": 4.22, "electronic_permittivity": 17.8, "refractive_index_at_589_nm": 3.97, "refractive_index_at_589_nm_by_polarisation": {"at 30° from a": 3.82, "at 29° from c": 3.99, "along b": 4.1}, "birefringence_at_long_wavelengths": 0.871, "birefringence_at_589_nm": 0.284, "abbe_number": null, "onset_of_direct_absorption_at_1_per_μm_eV": 0.24, "onset_above_band_gap_eV": 0.02, "onset_of_direct_absorption_at_10_per_μm_eV": 1.5, "direct_absorption_at_589_nm_per_μm": 33, "efficiency_of_an_ideal_solar_cell_0.5_μm_thick_by_direct_absorption_percent": 1.7}, "structure": {"cell": {"a": 14.705, "b": 11.455, "c": 7.319, "beta": 91.61}, "sites": [["Sr", "4e", 0, 0.1002, 0.25], ["Sr", "8f", 0.1235, 0.375, 0.9766], ["Al", "8f", 0.2059, 0.1229, 0.5804], ["Bi", "8f", 0.1111, 0.3278, 0.4783], ["Bi", "8f", 0.1542, 0.0889, 0.9329]], "relaxed_in": "r²SCAN+rVV10", "starting_structure": "a calculated one from the Alexandria database"}, "ground_state": {"method": "r²SCAN+rVV10", "program": "dft", "energy_above_hull_meV_per_atom": 13, "magnetic_order": "none"}, "notes_on_the_results": {"notes": ["Every transition is moved up by 0.02 eV, which without the coupling would make the least direct gap 0.63 eV, as in HSE06. The coupling narrows r²SCAN's least direct gap by 0.39 eV, to 0.21 eV, which the shift makes 0.24 eV. It narrows r²SCAN's band gap by 0.41 eV, and the same change turns the 0.63 eV in HSE06 into 0.22 eV.", "Some polarisation reaches 1 per μm at 0.24 eV, and at 0.70 eV all of them do, a spread of 0.46 eV. The first polarisation lies at 28° from c and the last at 35° from c, 7° apart. In between, the strongest absorption falls back to 0.73 per μm, at 0.48 eV.", "Up to 7 eV, the mean ε₂, smoothed by 0.1 eV, has a peak of 15 at 3.1 eV.", "Light of 589 nm lies above the direct gap, so the index there is the real part of a complex one, which we haven't tested and which can change fast with the wavelength. The mean index doesn't rise from 656 nm to 486, where it is 4.18 and 3.82, so it has no Abbe number.", "Sunlight (AM1.5G) offers 69.0 mA/cm² above the band gap of 0.22 eV, of which a film 500 nm thick on a mirror, with no reflection at its front, absorbs 63.4. With only the radiative loss of a perfect absorber with that gap, a film's efficiency would be 1.7%.", "Without the coupling, by the same functional and shift, absorption would reach 1 per μm at 1.09 eV, which is 0.46 eV above its band gap of 0.63 eV; at 589 nm the absorption would be 25 per μm and the index 4.48; a film's efficiency would be 15.8%."]}, "run_times": {"this_property": ["r²SCAN single point (18 atoms, 16 k-points): 17 s on 4 vCPUs (AMD EPYC).", "r²SCAN single point (18 atoms, 72 k-points): 12 s on 16 vCPUs (AMD EPYC).", "r²SCAN single point with band energies, 3 runs (18 atoms, 48 k-points): from 14 s (bands at 32 k-points) to 26 s (bands at 81 k-points) on 16 vCPUs (AMD EPYC), summing to 63 s.", "HSE06 single point with band energies (18 atoms, 36 k-points, bands at 4 k-points): 39 s on 32 vCPUs (AMD EPYC).", "r²SCAN+SOC single point with band energies (18 atoms, 24 k-points, with a search for the band edges over many further k-points): 34 s on 16 vCPUs (AMD EPYC).", "r²SCAN+SOC ground state and band symmetries (18 atoms, 4×4×4 k-mesh): 2.1 min on 16 vCPUs (AMD EPYC).", "r²SCAN+SOC single point with independent-particle optics (18 atoms, 36 k-points, 288-point k-mesh for the optics, 464 bands): 8.7 min on 16 vCPUs (AMD EPYC).", "r²SCAN single point with independent-particle optics, 2 runs (18 atoms, 232 bands): 62 s (54 k-points, k·p interpolation between the k-points) and 66 s (36 k-points, 288-point k-mesh for the optics) on 16 vCPUs (AMD EPYC).", "Together these used 4.3 vCPU-hours."]}}